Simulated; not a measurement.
{"formula": "InGeBr3", "space_group": "Cmcm", "property": "band gap", "method": {"name": "HSE06, without phonons or spin–orbit coupling, but for the values that name the coupling", "program": "dft", "known_error": "In our tests on 31 oxides and halides of Zn, Cd, Ga, In, Ge, Sn or Sb, HSE06's gap was nearly always narrower than the measured one, by 0.55 eV on average."}, "notes": ["HSE06's band edges were sought on its k-mesh, at points where the ground state's bands lie at or near their edges, and where its own levels pointed to a narrower gap. So a place that symmetry doesn't fix is usually taken from those bands, and is only rough.", "If this is a halide perovskite, its gap with the coupling is far too narrow: in our tests by 0.5 eV with germanium, and in static cubic cells by 1.1 to 2.1 with tin and 1.5 with lead.", "Coordinates of k are in the reciprocal axes of the conventional cell."], "values": {"band_gap_eV": 2.4, "gap_type": "indirect", "valence_top_at": "near k = (0.24, 0, 0)", "conduction_bottom_at": "zone-boundary point k = (0, 1, 0)", "least_direct_gap_eV": 2.47, "least_direct_gap_at": "zone-boundary point k = (0, 1, 0)", "band_gap_with_spin_orbit_eV": 2.36}, "structure": {"cell": {"a": 4.076, "b": 13.59, "c": 10.672}, "sites": [["In", "4c", 0, 0.2583, 0.25], ["Ge", "4a", 0, 0, 0], ["Br", "4c", 0, 0.9433, 0.25], ["Br", "8f", 0, 0.3627, 0.5472]], "relaxed_in": "r²SCAN+rVV10", "starting_structure": "a guess, made by putting other elements into a structure that a learned potential had relaxed, and scaling its cell"}, "ground_state": {"method": "r²SCAN+rVV10", "program": "dft", "energy_above_hull_meV_per_atom": 176, "band_gap_eV": 1.97, "magnetic_order": "none"}, "notes_on_the_results": {"notes": ["The gap with spin–orbit coupling is HSE06's, less the 0.04 eV that the coupling takes from the gap in r²SCAN on this structure."]}, "run_times": {"this_property": ["HSE06 single point with band energies (10 atoms, 48 k-points, bands at 4 k-points): 9 s on 16 vCPUs (AMD EPYC).", "r²SCAN single point, 2 runs (10 atoms): 9 s (48 k-points) and 15 s (144 k-points) on 4 vCPUs (Intel Xeon).", "r²SCAN single point with band energies, 2 runs (10 atoms, 48 k-points): 7 s (bands at 19 k-points) and 22 s (bands at 52 k-points) on 4 vCPUs (Intel Xeon).", "r²SCAN+SOC single point with band energies (10 atoms, 48 k-points, with a search for the band edges over many further k-points): 12 s on 16 vCPUs (Intel Xeon).", "Together these used 9.1 vCPU-minutes.", "Of these, the runs added for a study of the band edges with spin–orbit coupling (methods run: r²SCAN, r²SCAN+SOC) used 6.7 vCPU-minutes.", "A calculation may also rest on runs that weren't added for it."]}}